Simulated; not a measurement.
{"material": "monolayer SnS₂ on Ta₂Se", "family": "contacts to monolayer semiconductors", "design": {"channel": "SnS2", "contact": "Ta2Se", "face": null}, "system": "monolayer SnS₂ on Ta₂Se", "channel": "SnS₂", "contact": "Ta₂Se", "contact_structure": "tetragonal", "contact_face": "(001)", "method": "One unstrained sheet on a slab of the contact, relaxed in r²SCAN+rVV10 by our DFT code, with 0.1 eV of Gaussian smearing, from a structure that the learned potential PET-MAD had chosen and relaxed. The free sheet's HSE06 band edges, with spin–orbit shifts from r²SCAN in VASP, are placed by the electrostatic potential at the sheet's innermost atoms. The values are the cells' weighted mean.", "check_against_measurements": {"summary": "Against published spectra of 18 monolayers on clean conductors (such as those of Bruix et al.), hole barriers were 0.20 eV off (root mean square, and 0.64 at worst), and the change from one channel to another 0.13 eV off, while three monolayer transistors' electron barriers (Xing et al. and Liu et al.) were 0.16 to 0.63 eV under the calculated ones. The change from one contact to another is much less sure: in those spectra it was 0.23 eV off, no better than predicting no change (0.20), and in devices, mostly of thicker flakes that were calculated as one sheet, it was 0.34 eV off against 0.42, a gain that rests on one laboratory's series, with only 5 of 14 large calculated changes measured at half their size or more. One more measured contact gave no result, as its relaxation didn't settle. A later comparison, with one spectrum each of MoSSe, WSSe, PtTe₂, phosphorene, arsenene and PbI₂ (such as that of Sakano et al.), was worse: their hole barriers were 0.38 eV off (0.73 for phosphorene), and a change of channel 0.41 eV, against 0.73 for predicting none. Beyond those, only the dichalcogenides of Mo and W, PtSe₂, InSe and GaSe were compared. The other properties, the metallic compounds and most of the other contacts weren't.", "properties": {"electron barrier": {"bar": "missed, with an error of 0.23 eV in a change of contact in spectra, against 0.20 for predicting no change, though it met the bar in devices and, over all the spectra, for a change of channel", "least_change_taken_as_resolved": "0.45 eV"}, "hole barrier": {"bar": "missed, with an error of 0.23 eV in a change of contact in spectra, against 0.20 for predicting no change, though it met the bar in devices and, over all the spectra, for a change of channel", "least_change_taken_as_resolved": "0.45 eV"}}, "failed": {"a barrier's change between two contacts, against spectra": "an error in a change of 0.23 eV, against a bar of 0.40 and 0.20 for predicting no change, though it beat that against devices"}}, "limits": "This is an ideal, clean and static contact to an undoped sheet, unlike a metal that is evaporated straight onto one. The free sheet's edges are moved rigidly, which leaves out the contact's screening of the gap and the mixing of their states. Barriers read from transistors can be far lower. Only pure Fe, Co and Ni have spin, and no charge density wave is looked for, though a contact's free top layer can relax into one. The sheet can shift one thin slab's work function by up to about 0.3 eV.", "definitions": "The electron barrier is the sheet's conduction edge less the Fermi level, and the hole barrier the Fermi level less its valence edge. The spacing is between the two facing planes of atoms. The work of separation parts the two without letting either relax.", "free_sheet": {"structure": "1T", "lattice_A": [3.655, 3.655], "ionisation_energy_eV": 7.399, "electron_affinity_eV": 4.935}, "values": {"electron_barrier_eV": 0.209, "hole_barrier_eV": 2.255, "work_function_of_slab_underside_eV": 3.766, "vacuum_level_change_on_adding_sheet_eV": 1.382, "rigid_work_of_separation_J_per_m2": 0.361, "spacing_between_outer_planes_A": 3.197}, "cells": [{"contact_thickness": "1 layer", "contact_strains": [0.0296, -0.0093], "area_A2": 173.56, "weight": 0.703, "values": {"electron_barrier_eV": 0.207, "hole_barrier_eV": 2.256, "work_function_of_slab_underside_eV": 3.799, "vacuum_level_change_on_adding_sheet_eV": 1.346, "rigid_work_of_separation_J_per_m2": 0.355, "spacing_between_outer_planes_A": 3.204}, "largest_force_eV_per_A": 0.013, "structure_from_learned_potential": {"cell_A": [[-10.966, 0.0, 0.0], [5.483, -15.827, 0.0], [0.0, 0.0, 27.35]], "symbols": ["Sn", "S", "S", "Sn", "S", "S", "Sn", "S", "S", "Sn", "S", "S", "Sn", "S", "S", "Sn", "S", "S", "Sn", "S", "S", "Sn", "S", "S", "Sn", "S", "S", "Sn", "S", "S", "Sn", "S", "S", "Sn", "S", "S", "Sn", "S", "S", "Sn", "S", "S", "Sn", "S", "S", "Se", "Se", "Se", "Se", "Se", "Se", "Se", "Se", "Se", "Se", "Se", "Se", "Se", "Se", "Se", "Ta", "Ta", "Ta", "Ta", "Ta", "Ta", "Ta", "Ta", "Ta", "Ta", "Ta", "Ta", "Ta", "Ta", "Ta", "Ta", "Ta", "Ta", "Ta", "Ta", "Ta", "Ta", "Ta", "Ta", "Ta", "Ta", "Ta", "Ta", "Ta", "Ta", "Ta", "Ta", "Ta", "Ta", "Ta", "Ta", "Ta", "Ta", "Ta", "Ta", "Ta", "Ta", "Ta", "Ta", "Ta", "Ta", "Ta", "Ta", "Ta", "Ta", "Ta", "Ta", "Ta", "Ta", "Ta", "Ta", "Ta", "Ta", "Ta", "Ta", "Se", "Se", "Se", "Se", "Se", "Se", "Se", "Se", "Se", "Se", "Se", "Se", "Se", "Se", "Se"], "positions_A": [[-10.677, -15.428, 18.849], [-10.672, -13.336, 20.336], [-8.854, -14.368, 17.352], [-12.521, -12.258, 18.92], [-12.526, -10.138, 20.35], [-10.706, -11.232, 17.405], [-14.376, -9.089, 18.899], [-14.372, -6.953, 20.294], [-12.564, -8.084, 17.372], [-16.207, -5.925, 18.816], [-16.194, -3.805, 20.243], [-14.382, -4.896, 17.313], [-7.02, -15.431, 18.79], [-7.03, -13.34, 20.295], [-5.191, -14.335, 17.33], [-8.86, -12.267, 18.865], [-8.877, -10.146, 20.311], [-7.047, -11.205, 17.369], [-10.712, -9.103, 18.854], [-10.709, -6.964, 20.256], [-8.9, -8.071, 17.327], [-12.543, -5.938, 18.792], [-12.515, -3.816, 20.219], [-10.725, -4.901, 17.264], [-14.348, -2.77, 18.78], [-14.32, -0.676, 20.26], [-12.52, -1.709, 17.271], [-3.372, -15.416, 18.805], [-3.397, -13.335, 20.32], [-1.524, -14.332, 17.384], [-5.215, -12.252, 18.86], [-5.248, -10.143, 20.327], [-3.379, -11.19, 17.423], [-7.064, -9.091, 18.84], [-7.084, -6.96, 20.262], [-5.237, -8.049, 17.37], [-8.892, -5.931, 18.76], [-8.889, -3.812, 20.204], [-7.056, -4.873, 17.289], [-10.694, -2.767, 18.729], [-10.687, -0.675, 20.227], [-8.851, -1.676, 17.274], [-7.044, -2.757, 18.768], [-7.044, -0.669, 20.262], [-5.198, -1.688, 17.316], [-6.584, -2.11, 14.125], [-3.298, -1.045, 14.138], [-0.004, -0.002, 14.13], [-5.469, -5.278, 14.131], [-2.184, -4.214, 14.128], [1.098, -3.162, 14.129], [-4.366, -8.446, 14.11], [-1.084, -7.376, 14.107], [2.202, -6.325, 14.136], [-3.287, -11.609, 14.091], [-0.001, -10.538, 14.106], [3.299, -9.492, 14.139], [-2.205, -14.772, 14.104], [1.081, -13.705, 14.123], [4.385, -12.664, 14.136], [-8.78, -1.056, 12.92], [-5.486, 0.002, 12.927], [3.285, -14.77, 12.93], [-7.676, -4.22, 12.928], [-4.384, -3.162, 12.932], [-1.1, -2.107, 12.926], [-6.577, -7.382, 12.93], [-3.283, -6.325, 12.923], [0.007, -5.269, 12.92], [-5.488, -10.551, 12.924], [-2.187, -9.492, 12.912], [1.108, -8.433, 12.922], [-4.397, -13.719, 12.917], [-1.097, -12.659, 12.916], [2.197, -11.602, 12.929], [-6.582, -2.112, 11.318], [-3.292, -1.056, 11.324], [-0.003, -0.002, 11.32], [-5.481, -5.277, 11.321], [-2.191, -4.221, 11.319], [1.096, -3.166, 11.32], [-4.384, -8.444, 11.311], [-1.093, -7.386, 11.31], [2.195, -6.331, 11.323], [-3.291, -11.609, 11.304], [0.001, -10.551, 11.309], [3.291, -9.498, 11.323], [-2.197, -14.774, 11.309], [1.094, -13.717, 11.317], [4.384, -12.664, 11.321], [-8.772, -1.055, 9.793], [-5.483, 0.0, 9.793], [3.29, -14.772, 9.793], [-7.676, -4.221, 9.793], [-4.386, -3.166, 9.793], [-1.097, -2.11, 9.793], [-6.579, -7.386, 9.793], [-3.29, -6.331, 9.793], [0.0, -5.276, 9.793], [-5.483, -10.552, 9.793], [-2.193, -9.496, 9.793], [1.097, -8.441, 9.793], [-4.386, -13.717, 9.793], [-1.097, -12.662, 9.793], [2.193, -11.607, 9.793], [-6.579, -2.11, 8.195], [-3.29, -1.055, 8.195], [0.0, 0.0, 8.195], [-5.483, -5.276, 8.195], [-2.193, -4.221, 8.195], [1.097, -3.166, 8.195], [-4.386, -8.441, 8.195], [-1.097, -7.386, 8.195], [2.193, -6.331, 8.195], [-3.29, -11.607, 8.195], [0.0, -10.552, 8.195], [3.29, -9.496, 8.195], [-2.193, -14.772, 8.195], [1.097, -13.717, 8.195], [4.386, -12.662, 8.195], [-8.772, -1.055, 7.0], [-5.483, 0.0, 7.0], [3.29, -14.772, 7.0], [-7.676, -4.221, 7.0], [-4.386, -3.166, 7.0], [-1.097, -2.11, 7.0], [-6.579, -7.386, 7.0], [-3.29, -6.331, 7.0], [0.0, -5.276, 7.0], [-5.483, -10.552, 7.0], [-2.193, -9.496, 7.0], [1.097, -8.441, 7.0], [-4.386, -13.717, 7.0], [-1.097, -12.662, 7.0], [2.193, -11.607, 7.0]]}, "structure_after_dft": {"cell_A": [[-10.966, 0.0, 0.0], [5.483, -15.827, 0.0], [0.0, 0.0, 27.35]], "symbols": ["Sn", "S", "S", "Sn", "S", "S", "Sn", "S", "S", "Sn", "S", "S", "Sn", "S", "S", "Sn", "S", "S", "Sn", "S", "S", "Sn", "S", "S", "Sn", "S", "S", "Sn", "S", "S", "Sn", "S", "S", "Sn", "S", "S", "Sn", "S", "S", "Sn", "S", "S", "Sn", "S", "S", "Se", "Se", "Se", "Se", "Se", "Se", "Se", "Se", "Se", "Se", "Se", "Se", "Se", "Se", "Se", "Ta", "Ta", "Ta", "Ta", "Ta", "Ta", "Ta", "Ta", "Ta", "Ta", "Ta", "Ta", "Ta", "Ta", "Ta", "Ta", "Ta", "Ta", "Ta", "Ta", "Ta", "Ta", "Ta", "Ta", "Ta", "Ta", "Ta", "Ta", "Ta", "Ta", "Ta", "Ta", "Ta", "Ta", "Ta", "Ta", "Ta", "Ta", "Ta", "Ta", "Ta", "Ta", "Ta", "Ta", "Ta", "Ta", "Ta", "Ta", "Ta", "Ta", "Ta", "Ta", "Ta", "Ta", "Ta", "Ta", "Ta", "Ta", "Ta", "Ta", "Se", "Se", "Se", "Se", "Se", "Se", "Se", "Se", "Se", "Se", "Se", "Se", "Se", "Se", "Se"], "positions_A": [[-10.682, -15.426, 18.831], [-10.676, -13.344, 20.344], [-8.852, -14.353, 17.354], [-12.52, -12.258, 18.922], [-12.524, -10.137, 20.365], [-10.7, -11.226, 17.422], [-14.37, -9.091, 18.904], [-14.367, -6.945, 20.289], [-12.558, -8.092, 17.377], [-16.202, -5.926, 18.798], [-16.193, -3.801, 20.22], [-14.382, -4.903, 17.291], [-7.027, -15.428, 18.787], [-7.031, -13.346, 20.314], [-5.194, -14.325, 17.335], [-8.861, -12.264, 18.885], [-8.872, -10.14, 20.338], [-7.044, -11.203, 17.393], [-10.708, -9.099, 18.871], [-10.705, -6.95, 20.261], [-8.896, -8.079, 17.339], [-12.541, -5.936, 18.778], [-12.516, -3.808, 20.199], [-10.722, -4.906, 17.248], [-14.351, -2.768, 18.748], [-14.327, -0.681, 20.247], [-12.522, -1.699, 17.252], [-3.377, -15.418, 18.796], [-3.393, -13.346, 20.33], [-1.53, -14.325, 17.378], [-5.214, -12.255, 18.881], [-5.239, -10.141, 20.349], [-3.382, -11.193, 17.434], [-7.06, -9.092, 18.86], [-7.076, -6.948, 20.266], [-5.238, -8.06, 17.376], [-8.888, -5.931, 18.752], [-8.887, -3.806, 20.187], [-7.059, -4.881, 17.271], [-10.697, -2.766, 18.704], [-10.689, -0.682, 20.219], [-8.856, -1.671, 17.252], [-7.045, -2.758, 18.738], [-7.045, -0.678, 20.247], [-5.203, -1.682, 17.289], [-6.583, -2.112, 14.135], [-3.304, -1.049, 14.142], [-0.008, -0.003, 14.132], [-5.469, -5.28, 14.141], [-2.19, -4.217, 14.128], [1.098, -3.165, 14.129], [-4.371, -8.448, 14.124], [-1.089, -7.38, 14.114], [2.206, -6.329, 14.14], [-3.289, -11.612, 14.11], [-0.003, -10.543, 14.118], [3.299, -9.497, 14.145], [-2.203, -14.774, 14.116], [1.079, -13.708, 14.134], [4.382, -12.665, 14.141], [-8.776, -1.058, 12.925], [-5.489, 0.0, 12.931], [3.28, -14.772, 12.934], [-7.669, -4.222, 12.934], [-4.388, -3.164, 12.936], [-1.102, -2.108, 12.928], [-6.571, -7.386, 12.938], [-3.286, -6.329, 12.926], [0.009, -5.272, 12.924], [-5.485, -10.554, 12.931], [-2.19, -9.495, 12.917], [1.109, -8.437, 12.927], [-4.396, -13.721, 12.923], [-1.1, -12.661, 12.92], [2.195, -11.604, 12.933], [-6.58, -2.112, 11.313], [-3.292, -1.055, 11.316], [-0.004, -0.002, 11.312], [-5.482, -5.276, 11.315], [-2.192, -4.219, 11.312], [1.097, -3.165, 11.312], [-4.386, -8.442, 11.309], [-1.092, -7.383, 11.306], [2.197, -6.329, 11.315], [-3.292, -11.608, 11.304], [0.003, -10.549, 11.307], [3.291, -9.496, 11.317], [-2.196, -14.774, 11.306], [1.096, -13.716, 11.313], [4.383, -12.663, 11.315], [-8.772, -1.055, 9.804], [-5.483, 0.0, 9.804], [3.29, -14.772, 9.804], [-7.676, -4.221, 9.804], [-4.386, -3.166, 9.804], [-1.097, -2.11, 9.804], [-6.579, -7.386, 9.804], [-3.29, -6.331, 9.804], [0.0, -5.276, 9.804], [-5.483, -10.552, 9.804], [-2.193, -9.496, 9.804], [1.097, -8.441, 9.804], [-4.386, -13.717, 9.804], [-1.097, -12.662, 9.804], [2.193, -11.607, 9.804], [-6.579, -2.11, 8.197], [-3.29, -1.055, 8.197], [0.0, 0.0, 8.197], [-5.483, -5.276, 8.197], [-2.193, -4.221, 8.197], [1.097, -3.166, 8.197], [-4.386, -8.441, 8.197], [-1.097, -7.386, 8.197], [2.193, -6.331, 8.197], [-3.29, -11.607, 8.197], [0.0, -10.552, 8.197], [3.29, -9.496, 8.197], [-2.193, -14.772, 8.197], [1.097, -13.717, 8.197], [4.386, -12.662, 8.197], [-8.772, -1.055, 6.984], [-5.483, 0.0, 6.984], [3.29, -14.772, 6.984], [-7.676, -4.221, 6.984], [-4.386, -3.166, 6.984], [-1.097, -2.11, 6.984], [-6.579, -7.386, 6.984], [-3.29, -6.331, 6.984], [0.0, -5.276, 6.984], [-5.483, -10.552, 6.984], [-2.193, -9.496, 6.984], [1.097, -8.441, 6.984], [-4.386, -13.717, 6.984], [-1.097, -12.662, 6.984], [2.193, -11.607, 6.984]]}}, {"contact_thickness": "1 layer", "contact_strains": [-0.0053, -0.0428], "area_A2": 161.99, "weight": 0.297, "values": {"electron_barrier_eV": 0.212, "hole_barrier_eV": 2.251, "work_function_of_slab_underside_eV": 3.686, "vacuum_level_change_on_adding_sheet_eV": 1.466, "rigid_work_of_separation_J_per_m2": 0.374, "spacing_between_outer_planes_A": 3.182}, "largest_force_eV_per_A": 0.018, "structure_from_learned_potential": {"cell_A": [[-1.828, 9.496, 0.0], [-16.448, -3.165, 0.0], [0.0, 0.0, 27.64]], "symbols": ["Sn", "S", "S", "Sn", "S", "S", "Sn", "S", "S", "Sn", "S", "S", "Sn", "S", "S", "Sn", "S", "S", "Sn", "S", "S", "Sn", "S", "S", "Sn", "S", "S", "Sn", "S", "S", "Sn", "S", "S", "Sn", "S", "S", "Sn", "S", "S", "Sn", "S", "S", "Se", "Se", "Se", "Se", "Se", "Se", "Se", "Se", "Se", "Se", "Se", "Se", "Se", "Se", "Se", "Ta", "Ta", "Ta", "Ta", "Ta", "Ta", "Ta", "Ta", "Ta", "Ta", "Ta", "Ta", "Ta", "Ta", "Ta", "Ta", "Ta", "Ta", "Ta", "Ta", "Ta", "Ta", "Ta", "Ta", "Ta", "Ta", "Ta", "Ta", "Ta", "Ta", "Ta", "Ta", "Ta", "Ta", "Ta", "Ta", "Ta", "Ta", "Ta", "Ta", "Ta", "Ta", "Ta", "Ta", "Ta", "Ta", "Ta", "Ta", "Ta", "Ta", "Ta", "Ta", "Ta", "Ta", "Ta", "Ta", "Ta", "Ta", "Ta", "Ta", "Se", "Se", "Se", "Se", "Se", "Se", "Se", "Se", "Se", "Se", "Se", "Se", "Se", "Se", "Se"], "positions_A": [[-18.84, 6.385, 19.048], [-18.852, 8.48, 20.537], [-16.993, 7.461, 17.603], [-20.666, 9.542, 19.081], [-20.686, 11.653, 20.544], [-18.827, 10.623, 17.627], [-15.189, 6.388, 19.118], [-15.2, 8.487, 20.59], [-13.35, 7.438, 17.658], [-17.012, 9.555, 19.119], [-17.041, 11.655, 20.6], [-15.164, 10.626, 17.685], [-18.851, 12.722, 19.116], [-18.87, 14.839, 20.551], [-17.007, 13.769, 17.66], [-11.531, 6.366, 19.15], [-11.516, 8.472, 20.604], [-9.718, 7.402, 17.635], [-13.351, 9.537, 19.165], [-13.358, 11.638, 20.64], [-11.522, 10.587, 17.685], [-15.193, 12.714, 19.19], [-15.202, 14.835, 20.612], [-13.365, 13.737, 17.705], [-7.875, 6.351, 19.099], [-7.847, 8.466, 20.545], [-6.064, 7.396, 17.575], [-9.69, 9.516, 19.129], [-9.673, 11.621, 20.602], [-7.879, 10.576, 17.61], [-11.528, 12.687, 19.193], [-11.516, 14.818, 20.603], [-9.725, 13.709, 17.659], [-4.224, 6.369, 19.066], [-4.221, 8.486, 20.507], [-2.392, 7.428, 17.584], [-6.039, 9.525, 19.05], [-6.029, 11.625, 20.536], [-4.21, 10.607, 17.563], [-7.87, 12.684, 19.12], [-7.864, 14.81, 20.548], [-6.055, 13.741, 17.605], [-14.364, 3.797, 14.373], [-11.08, 4.439, 14.352], [-7.796, 5.078, 14.372], [-4.504, 5.706, 14.398], [-1.209, 6.33, 14.401], [-13.771, 0.631, 14.362], [-10.485, 1.273, 14.366], [-7.196, 1.911, 14.395], [-3.9, 2.537, 14.405], [-0.607, 3.161, 14.383], [-13.158, -2.536, 14.403], [-9.866, -1.893, 14.402], [-6.573, -1.254, 14.403], [-3.286, -0.627, 14.4], [-0.002, -0.001, 14.402], [-16.33, 5.065, 13.131], [-13.038, 5.706, 13.123], [-9.743, 6.346, 13.12], [-6.453, 6.974, 13.123], [-3.166, 7.598, 13.129], [-15.722, 1.899, 13.12], [-12.428, 2.532, 13.109], [-9.132, 3.169, 13.115], [-5.843, 3.803, 13.129], [-2.56, 4.433, 13.132], [-15.111, -1.276, 13.121], [-11.819, -0.64, 13.124], [-8.524, 0.002, 13.13], [-5.237, 0.639, 13.13], [-1.952, 1.266, 13.125], [-14.376, 3.798, 11.468], [-11.085, 4.434, 11.464], [-7.795, 5.068, 11.469], [-4.507, 5.699, 11.476], [-1.218, 6.329, 11.476], [-13.769, 0.63, 11.466], [-10.478, 1.265, 11.466], [-7.187, 1.901, 11.474], [-3.898, 2.533, 11.478], [-0.609, 3.163, 11.472], [-13.159, -2.535, 11.476], [-9.867, -1.898, 11.475], [-6.576, -1.263, 11.478], [-3.288, -0.632, 11.478], [-0.001, -0.002, 11.478], [-16.327, 5.065, 9.911], [-13.037, 5.698, 9.911], [-9.747, 6.331, 9.911], [-6.458, 6.964, 9.911], [-3.168, 7.597, 9.911], [-15.717, 1.899, 9.911], [-12.428, 2.532, 9.911], [-9.138, 3.166, 9.911], [-5.848, 3.799, 9.911], [-2.559, 4.432, 9.911], [-15.108, -1.266, 9.911], [-11.818, -0.633, 9.911], [-8.529, 0.0, 9.911], [-5.239, 0.633, 9.911], [-1.949, 1.266, 9.911], [-14.377, 3.799, 8.262], [-11.087, 4.432, 8.262], [-7.798, 5.065, 8.262], [-4.508, 5.698, 8.262], [-1.218, 6.331, 8.262], [-13.768, 0.633, 8.262], [-10.478, 1.266, 8.262], [-7.189, 1.899, 8.262], [-3.899, 2.532, 8.262], [-0.609, 3.166, 8.262], [-13.159, -2.532, 8.262], [-9.869, -1.899, 8.262], [-6.579, -1.266, 8.262], [-3.29, -0.633, 8.262], [0.0, 0.0, 8.262], [-16.327, 5.065, 7.0], [-13.037, 5.698, 7.0], [-9.747, 6.331, 7.0], [-6.458, 6.964, 7.0], [-3.168, 7.597, 7.0], [-15.717, 1.899, 7.0], [-12.428, 2.532, 7.0], [-9.138, 3.166, 7.0], [-5.848, 3.799, 7.0], [-2.559, 4.432, 7.0], [-15.108, -1.266, 7.0], [-11.818, -0.633, 7.0], [-8.529, 0.0, 7.0], [-5.239, 0.633, 7.0], [-1.949, 1.266, 7.0]]}, "structure_after_dft": {"cell_A": [[-1.828, 9.496, 0.0], [-16.448, -3.165, 0.0], [0.0, 0.0, 27.64]], "symbols": ["Sn", "S", "S", "Sn", "S", "S", "Sn", "S", "S", "Sn", "S", "S", "Sn", "S", "S", "Sn", "S", "S", "Sn", "S", "S", "Sn", "S", "S", "Sn", "S", "S", "Sn", "S", "S", "Sn", "S", "S", "Sn", "S", "S", "Sn", "S", "S", "Sn", "S", "S", "Se", "Se", "Se", "Se", "Se", "Se", "Se", "Se", "Se", "Se", "Se", "Se", "Se", "Se", "Se", "Ta", "Ta", "Ta", "Ta", "Ta", "Ta", "Ta", "Ta", "Ta", "Ta", "Ta", "Ta", "Ta", "Ta", "Ta", "Ta", "Ta", "Ta", "Ta", "Ta", "Ta", "Ta", "Ta", "Ta", "Ta", "Ta", "Ta", "Ta", "Ta", "Ta", "Ta", "Ta", "Ta", "Ta", "Ta", "Ta", "Ta", "Ta", "Ta", "Ta", "Ta", "Ta", "Ta", "Ta", "Ta", "Ta", "Ta", "Ta", "Ta", "Ta", "Ta", "Ta", "Ta", "Ta", "Ta", "Ta", "Ta", "Ta", "Ta", "Ta", "Se", "Se", "Se", "Se", "Se", "Se", "Se", "Se", "Se", "Se", "Se", "Se", "Se", "Se", "Se"], "positions_A": [[-18.84, 6.386, 18.992], [-18.857, 8.48, 20.484], [-16.984, 7.461, 17.558], [-20.664, 9.543, 19.008], [-20.688, 11.652, 20.482], [-18.815, 10.63, 17.566], [-15.189, 6.388, 19.089], [-15.205, 8.486, 20.564], [-13.349, 7.437, 17.63], [-17.01, 9.554, 19.073], [-17.045, 11.654, 20.559], [-15.153, 10.625, 17.649], [-18.849, 12.721, 19.06], [-18.877, 14.835, 20.509], [-17.003, 13.776, 17.622], [-11.531, 6.367, 19.124], [-11.509, 8.475, 20.581], [-9.727, 7.399, 17.599], [-13.35, 9.536, 19.138], [-13.351, 11.642, 20.612], [-11.523, 10.585, 17.649], [-15.19, 12.712, 19.154], [-15.202, 14.834, 20.588], [-13.369, 13.742, 17.671], [-7.874, 6.355, 19.052], [-7.837, 8.47, 20.502], [-6.073, 7.397, 17.517], [-9.69, 9.52, 19.089], [-9.66, 11.628, 20.56], [-7.882, 10.573, 17.554], [-11.526, 12.689, 19.149], [-11.506, 14.82, 20.57], [-9.731, 13.714, 17.608], [-4.223, 6.371, 18.998], [-4.22, 8.485, 20.45], [-2.391, 7.434, 17.524], [-6.039, 9.529, 18.99], [-6.022, 11.629, 20.476], [-4.207, 10.605, 17.498], [-7.867, 12.686, 19.055], [-7.854, 14.813, 20.493], [-6.057, 13.746, 17.536], [-14.367, 3.791, 14.393], [-11.08, 4.435, 14.379], [-7.797, 5.075, 14.387], [-4.508, 5.702, 14.411], [-1.211, 6.322, 14.416], [-13.774, 0.626, 14.381], [-10.489, 1.269, 14.389], [-7.198, 1.909, 14.41], [-3.902, 2.534, 14.416], [-0.61, 3.157, 14.394], [-13.16, -2.54, 14.417], [-9.866, -1.897, 14.414], [-6.575, -1.258, 14.411], [-3.289, -0.631, 14.406], [-0.003, -0.007, 14.412], [-16.328, 5.059, 13.155], [-13.037, 5.702, 13.147], [-9.744, 6.343, 13.141], [-6.454, 6.971, 13.143], [-3.166, 7.593, 13.152], [-15.72, 1.896, 13.141], [-12.429, 2.531, 13.131], [-9.137, 3.169, 13.136], [-5.846, 3.802, 13.15], [-2.56, 4.431, 13.153], [-15.111, -1.279, 13.142], [-11.82, -0.641, 13.144], [-8.527, 0.004, 13.15], [-5.238, 0.64, 13.15], [-1.951, 1.263, 13.145], [-14.378, 3.799, 11.494], [-11.086, 4.435, 11.491], [-7.795, 5.069, 11.492], [-4.507, 5.699, 11.499], [-1.219, 6.33, 11.5], [-13.77, 0.629, 11.491], [-10.478, 1.264, 11.493], [-7.188, 1.901, 11.498], [-3.9, 2.533, 11.5], [-0.611, 3.162, 11.495], [-13.16, -2.536, 11.5], [-9.869, -1.898, 11.499], [-6.578, -1.262, 11.499], [-3.289, -0.632, 11.498], [-0.001, -0.004, 11.499], [-16.327, 5.065, 9.932], [-13.037, 5.698, 9.932], [-9.747, 6.331, 9.932], [-6.458, 6.964, 9.932], [-3.168, 7.597, 9.932], [-15.717, 1.899, 9.932], [-12.428, 2.532, 9.932], [-9.138, 3.166, 9.932], [-5.848, 3.799, 9.932], [-2.559, 4.432, 9.932], [-15.108, -1.266, 9.932], [-11.818, -0.633, 9.932], [-8.529, 0.0, 9.932], [-5.239, 0.633, 9.932], [-1.949, 1.266, 9.932], [-14.377, 3.799, 8.289], [-11.087, 4.432, 8.289], [-7.798, 5.065, 8.289], [-4.508, 5.698, 8.289], [-1.218, 6.331, 8.289], [-13.768, 0.633, 8.289], [-10.478, 1.266, 8.289], [-7.189, 1.899, 8.289], [-3.899, 2.532, 8.289], [-0.609, 3.166, 8.289], [-13.159, -2.532, 8.289], [-9.869, -1.899, 8.289], [-6.579, -1.266, 8.289], [-3.29, -0.633, 8.289], [0.0, 0.0, 8.289], [-16.327, 5.065, 7.018], [-13.037, 5.698, 7.018], [-9.747, 6.331, 7.018], [-6.458, 6.964, 7.018], [-3.168, 7.597, 7.018], [-15.717, 1.899, 7.018], [-12.428, 2.532, 7.018], [-9.138, 3.166, 7.018], [-5.848, 3.799, 7.018], [-2.559, 4.432, 7.018], [-15.108, -1.266, 7.018], [-11.818, -0.633, 7.018], [-8.529, 0.0, 7.018], [-5.239, 0.633, 7.018], [-1.949, 1.266, 7.018]]}}], "notes_on_the_results": {"notes": ["in the slab's own method the sheet's conduction edge lies at −0.02 eV from the Fermi level, so with 0.1 eV of smearing electrons enter that band and hold the Fermi level there; the electron barrier uses HSE06's edge with its spin–orbit shift, which lies at +0.23 eV from that one"]}, "run_times": ["starting structure from the learned potential PET-MAD, 2 runs (132 to 135 atoms): 37 to 49 s each on 16 vCPUs (AMD EPYC).", "r²SCAN+rVV10 relaxation in our DFT code, 2 runs (132 to 135 atoms): 435 to 839 s each on 60 vCPUs (AMD EPYC).", "r²SCAN+rVV10 single point in our DFT code, 2 runs (132 to 135 atoms): 253 to 395 s each on 60 vCPUs (AMD EPYC, Intel Xeon).", "r²SCAN+rVV10 single points on the whole and its two parts in our DFT code, 2 runs (132 to 135 atoms): 312 to 317 s each on 60 vCPUs (AMD EPYC)."]}